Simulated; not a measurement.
{"formula": "Li2P2S6", "space_group": "C2/m", "property": "Seebeck coefficient against doping and temperature", "of": {"carriers": "electrons"}, "method": {"name": "Boltzmann equation at a constant relaxation time, on HSE06's bands with spin–orbit coupling, as our own script fitted them to its levels and r²SCAN's", "program": "The DFT code and BoltzTraP2 26.3.1", "known_error": "In our only tests with gaps over 1 eV in r²SCAN, on three oxides and TiCoSb, whose gaps reach 2.2 eV, it fell short of all 14 measured coefficients, typically by a third."}, "notes": ["BoltzTraP2 interpolated the bands from 324 k-points that symmetry leaves distinct, and misses further points near the edges by about 1 meV.", "Each mass is that of one parabolic band with as many electrons and the same conductivity or Seebeck coefficient.", "The values without an axis are for grains of all orientations side by side. In so low a symmetry the axes are the conductivity's principal ones, which are found anew at each doping and temperature.", "While one sign of carrier conducts, the coefficient depends on how the relaxation time changes with energy, and not on its length. The second set of values has scattering in proportion to the density of states, which in doped crystals missed measurements by more, nearly always falling short, and sometimes had the wrong sign.", "The highest power factor is sought among the dopings of 10¹⁷ to 10²¹ per cm³ that give the coefficient the carriers' own sign, and leave the Fermi level within 0.5 eV of the gap.", "Doping only moves the Fermi level in the static crystal's bands, which is crude at 10²¹ per cm³. Phonon drag and polarons are left out, and whether the crystal can be so doped or so heated isn't calculated.", "The remaining notes are on the crystal's structure and ground state.", "The gap in r²SCAN is typically 20 to 30% too narrow, by our tests."], "values": {"net_doping_per_cm3": [1e+18, 1e+19, 1e+20, 1e+21], "seebeck_coefficient_microvolt_per_K": {"300 K": [-575, -378, -188, -61], "600 K": [-666, -468, -273, -110], "900 K": [-717, -519, -323, -140]}, "seebeck_coefficient_with_scattering_by_density_of_states_microvolt_per_K": {"300 K": [-531, -334, -150, -16], "600 K": [-610, -412, -217, -53], "900 K": [-658, -460, -264, -88]}, "seebeck_coefficient_by_axis_microvolt_per_K": {"best conducting": {"300 K": [-559, -362, -171, -74], "600 K": [-688, -490, -295, -130], "900 K": [-742, -543, -346, -161]}, "second": {"300 K": [-592, -394, -202, -38], "600 K": [-637, -439, -244, -79], "900 K": [-684, -486, -290, -110]}, "third": {"300 K": [-582, -385, -195, -61], "600 K": [-671, -472, -277, -99], "900 K": [-710, -512, -314, -119]}}, "conductivity_over_relaxation_time_1e18_per_ohm_m_s": {"300 K": [0.017, 0.17, 1.7, 16], "600 K": [0.017, 0.17, 1.7, 15], "900 K": [0.015, 0.15, 1.5, 14]}, "conductivity_over_relaxation_time_by_axis_1e18_per_ohm_m_s": {"best conducting": {"300 K": [0.024, 0.24, 2.3, 25], "600 K": [0.023, 0.23, 2.3, 25], "900 K": [0.023, 0.23, 2.3, 24]}, "second": {"300 K": [0.02, 0.2, 2.1, 15], "600 K": [0.019, 0.19, 1.9, 13], "900 K": [0.015, 0.15, 1.5, 11]}, "third": {"300 K": [0.008, 0.081, 0.83, 8.6], "600 K": [0.0083, 0.083, 0.83, 7.7], "900 K": [0.0076, 0.076, 0.75, 6.5]}}, "fermi_level_above_the_conduction_band_bottom_eV": {"300 K": [-0.11, -0.05, 0.02, 0.18], "600 K": [-0.27, -0.15, -0.02, 0.16], "900 K": [-0.46, -0.28, -0.1, 0.13]}, "conductivity_mass_in_electron_masses": {"300 K": [1.6, 1.6, 1.6, 1.7], "600 K": [1.7, 1.7, 1.7, 1.9], "900 K": [1.8, 1.8, 1.8, 2.0]}, "seebeck_mass_in_electron_masses": {"300 K": [1.9, 1.9, 1.9, 2.1], "600 K": [1.9, 1.9, 1.9, 2.0], "900 K": [1.9, 1.9, 1.9, 1.9]}, "highest_power_factor_over_relaxation_time_1e10_W_per_m_K2_s": {"300 K": 6.6, "600 K": 19, "900 K": 28}, "doping_at_that_power_factor_per_cm3": {"300 K": 2e+20, "600 K": 7e+20, "900 K": 7e+20}, "seebeck_coefficient_at_that_power_factor_microvolt_per_K": {"300 K": -137, "600 K": -130, "900 K": -163}, "gap_of_these_bands_eV": 2.87}, "structure": {"cell": {"a": 11.231, "b": 7.065, "c": 6.61, "beta": 125.88}, "sites": [["Li", "4g", 0, 0.2423, 0], ["P", "4i", 0.1519, 0, 0.5769], ["S", "4h", 0, 0.2205, 0.5], ["S", "4i", 0.1943, 0, 0.3226], ["S", "4i", 0.3199, 0, 0.9344]], "relaxed_in": "r²SCAN", "starting_structure": "a measured one from the Crystallography Open Database"}, "ground_state": {"method": "r²SCAN", "program": "dft", "energy_above_hull_meV_per_atom": 16, "magnetic_order": "none"}, "notes_on_the_results": {"notes": ["The bands are r²SCAN's, corrected by a fit to HSE06's own levels at 58 k-points. Near the edges the fit misses a point that is left out of it by about 3 meV, on average.", "The bands have a gap of 2.87 eV, against a gap of 2.12 eV in r²SCAN with spin–orbit coupling.", "Within 0.3 eV of their bottom, the conduction bands have minima at the zone-boundary point k = (0, 0, 0.5) (one valley). Here k is in the reciprocal axes of the conventional cell. Valleys with a barrier of under 15 meV between them count as one."]}, "run_times": {"this_property": ["r²SCAN+SOC single point with band energies, 7 runs (10 atoms, 48 k-points): from 5 s (bands at 7 k-points) to 29 s (bands at 144 k-points) on 16 vCPUs (AMD EPYC), summing to 95 s.", "Gaussian-process model of a hybrid's correction to the bands, 3 runs: 1 s each on 4 vCPUs (Intel Xeon), summing to 3 s.", "HSE06+SOC single point with band energies, 2 runs (10 atoms, 3×3×3 k-mesh, light settings): 44 s (bands at 20 k-points) and 62 s (bands at 28 k-points) on 16 vCPUs (AMD EPYC).", "BoltzTraP2, band interpolation and Boltzmann transport (10 atoms, 8 bands, 324 irreducible k-points): 6 s on 4 vCPUs (Intel Xeon).", "BoltzTraP2, band interpolation and search for valleys (10 atoms, 8 bands, 324 irreducible k-points): 3 s on 4 vCPUs (Intel Xeon).", "Together these used 54 vCPU-minutes."]}}